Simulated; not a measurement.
{"case": "As in place of Si at the interface of SiO₂ on Si(110), abrupt model", "method": "The results below are calculated by density functional theory, and not measured. Each follows the name of its functional. The learned potential PET-MAD relaxed 295 starting structures. From its lowest, undistorted sites and displacements of the best, r²SCAN in our DFT code (PAW, 500 eV, Gaussian smearing of 0.1 eV) relaxed 37 to 0.02 eV/Å on a shifted 3×3 k-mesh, and gave the listed sites' values on 6×5. The slab has a dipole correction. Its two ends are held, at the distance that PET-MAD's relaxation or else the clean cell gave, unless r²SCAN's stress across it was over 0.3 GPa and so reset that. HSE06, also in our DFT code, ran on the whole cell at r²SCAN's structures. Its value is its difference from r²SCAN on 3×3, added to r²SCAN's. Taking that on 2×2 instead moves the energies and shifts that are given by up to 0.01 eV. For the lower density, only each region's lowest site, and any undistorted rival of a distorted one, were relaxed again by r²SCAN in a wider cell, with spin where they had it and values on 3×3. The meshes leave a change of under about 0.03 eV between the densities unresolved. A site has spin only where a moment is given, but HSE06 also allows it on the others that have no wide gap. Nothing has spin–orbit coupling.", "check_against_measurements": "This method failed its check against measurements: at Si/SiO₂, r²SCAN missed six segregation energies from silicon's interior by 0.46 eV (root mean square), binding all five donors and acceptors 0.4 to 0.5 eV too weakly, and HSE06 did no better. Four energies that involve the oxide's interior put the dopant 2.5 to 4.6 eV too high there, and five potential steps missed measured changes in the band offset, mostly at unknown densities of dopant, by 1.06 eV, against 0.64 eV for guessing no change. No measurement tested the offsets themselves, which site is lowest, or any interface but SiO₂ on Si and on SiC.", "numerical_checks": "In 13 cases at insulators, r²SCAN single points in VASP came within 0.06 eV of our DFT code's for one segregation energy each and any shift, and a finer k-mesh moved those by up to 0.03 eV. A longer search found one lower site for that energy, of N by 0.18 eV, and a form of Se in Si that only a dense sheet can take.", "limits": "This is one ordered interface at 0 K, with one dopant atom in each cell. It has no steps, dislocations, vacancies, clusters or second phases, which can dominate a real sample, and nothing tests whether so much of the dopant would dissolve.", "interface": "Calculated figures here are r²SCAN's, unless another method is named. The slab has 30 Å of Si(110), at r²SCAN's lattice constant (a = 5.444 Å), under 16 Å of SiO₂. The oxide is one small network of SiO₄ tetrahedra, of about 2.2 g/cm³ on average, which stands in for the glass but repeats with the cell. The middle of its widest cage is about 2.9 Å from the nearest atom. No bond dangles, and hydrogen closes both outer faces. The cell has six Si atoms that bond both to O and to the semiconductor, with which they are counted. They lie in one plane, and each has one O neighbour. It is from 176 networks that were annealed by switching bonds under a model of springs. Of the denser ones with this bonding, the learned potential PET-MAD picked and annealed four of low energy, and r²SCAN's energies chose among those. A real interface has many local structures, and this is only one. It was relaxed in r²SCAN with its top free, and its outer atoms at both ends are held from then on. Two dozen coolings of 3 ps with PET-MAD, which began at 700 to 1900 K, all returned to it.", "definitions": "The segregation energy is that of the cell with As on the lowest site found at the interface, less that with it on the lowest found in one side's interior, both in place of Si. It is negative where the dopant prefers the interface, which reaches from about 4.8 Å under the boundary to 3.0 Å over it. The boundary is the height at which Si, below, meets SiO₂. The energies in sites count from that lowest site at the interface. Every cell is neutral and has one dopant, so in an interior too the dopants form a sheet. Its carriers can pass to the other side, 1 to 2 nm away, so that reference isn't a bulk crystal's at a set Fermi level. The shift, or potential step, is the rise that the dopant gives to the bands of SiO₂ against those of Si, from the electrostatic potential at each side's deep atoms. As was also tried in place of O or as an interstitial, with DFT only where the potential put that near the lowest. Sites that replace different atoms are compared at the chemical potentials that the crystals Si and SiO₂ set, which is the oxygen-poor limit, with silica or germania in the quartz form.", "warnings": ["Some of these results are doubtful; see the notes after them."], "dopant_density_in_1e14_per_cm2": 1.59, "segregation_energy_eV": {"from the interior of Si": {"r2SCAN": 0.02, "HSE06": 0.03}, "from the interior of SiO₂": {"r2SCAN": null, "HSE06": null}}, "potential_step_eV": {"r2SCAN": -0.51, "HSE06": -0.49}, "lowest_site_at_the_interface": {"relaxed_in": "r2SCAN", "place": "the second atomic layer of Si", "sort": "in place of Si", "height_over_the_boundary_A": -2.7, "neighbours": "4 Si at 2.37 to 2.46 Å", "replaces_atom": 9}, "partition_energy_eV": {"inside SiO₂ less inside Si": {"r2SCAN": null, "HSE06": null}}, "at_a_lower_density_in_r2SCAN": {"dopant_density_in_1e14_per_cm2": 0.8, "segregation_energy_eV": {"from the interior of Si": 0.03, "from the interior of SiO₂": null}, "potential_step_eV": -0.42, "neighbours_at_the_interface": "4 Si at 2.38 to 2.46 Å"}, "sites": [{"relaxed_in": "r2SCAN", "place": "the interior of Si", "sort": "in place of Si", "height_over_the_boundary_A": -14.1, "neighbours": "4 Si at 2.43 Å", "replaces_atom": 43, "counts_as_the_interface": false, "energy_eV": {"r2SCAN": -0.02, "HSE06": -0.03}}, {"relaxed_in": "r2SCAN", "place": "the fifth atomic layer of Si", "sort": "in place of Si", "height_over_the_boundary_A": -8.4, "neighbours": "4 Si at 2.42 to 2.43 Å", "replaces_atom": 26, "counts_as_the_interface": false, "energy_eV": {"r2SCAN": 0.0}, "raises_the_upper_ends_levels_against_the_lowers_by_eV": {"r2SCAN": -0.25}}, {"relaxed_in": "r2SCAN", "place": "the third atomic layer of Si", "sort": "in place of Si", "height_over_the_boundary_A": -4.5, "neighbours": "4 Si at 2.40 to 2.44 Å", "replaces_atom": 16, "counts_as_the_interface": true, "energy_eV": {"r2SCAN": 0.09}, "potential_step_eV": {"r2SCAN": -0.41}}, {"relaxed_in": "r2SCAN", "place": "the second atomic layer of Si", "sort": "in place of Si", "height_over_the_boundary_A": -2.7, "neighbours": "4 Si at 2.37 to 2.46 Å", "replaces_atom": 9, "counts_as_the_interface": true, "energy_eV": {"r2SCAN": 0.0, "HSE06": 0.0}, "potential_step_eV": {"r2SCAN": -0.51, "HSE06": -0.49}}, {"relaxed_in": "r2SCAN", "place": "the second atomic layer of Si", "sort": "in place of Si", "height_over_the_boundary_A": -2.6, "neighbours": "4 Si at 2.41 to 2.48 Å", "replaces_atom": 8, "counts_as_the_interface": true, "energy_eV": {"r2SCAN": 0.02, "HSE06": 0.02}, "potential_step_eV": {"r2SCAN": -0.56, "HSE06": -0.55}}, {"relaxed_in": "r2SCAN", "place": "the second atomic layer of Si", "sort": "in place of Si", "height_over_the_boundary_A": -2.6, "neighbours": "4 Si at 2.41 to 2.47 Å", "replaces_atom": 7, "counts_as_the_interface": true, "energy_eV": {"r2SCAN": 0.04}, "potential_step_eV": {"r2SCAN": -0.53}}, {"relaxed_in": "r2SCAN", "place": "the second atomic layer of Si", "sort": "in place of Si", "height_over_the_boundary_A": -2.6, "neighbours": "4 Si at 2.41 to 2.47 Å", "replaces_atom": 10, "counts_as_the_interface": true, "energy_eV": {"r2SCAN": 0.04}, "potential_step_eV": {"r2SCAN": -0.55}}, {"relaxed_in": "r2SCAN", "place": "the first atomic layer of Si", "sort": "in place of Si", "height_over_the_boundary_A": -0.8, "neighbours": "1 O at 1.91 Å and 3 Si at 2.35 to 2.41 Å", "replaces_atom": 2, "moment_muB": {"r2SCAN": 1.0}, "counts_as_the_interface": true, "energy_eV": {"r2SCAN": 1.24}, "potential_step_eV": {"r2SCAN": -0.03}}, {"relaxed_in": "r2SCAN", "place": "the interior of SiO₂", "sort": "in place of Si", "height_over_the_boundary_A": 6.3, "neighbours": "4 O at 1.74 to 1.88 Å", "replaces_atom": 112, "largest_move_of_another_atom_A": 0.7, "moment_muB": {"r2SCAN": 1.0}, "counts_as_the_interface": false, "energy_eV": {"r2SCAN": 6.31, "HSE06": 6.16}}, {"relaxed_in": "r2SCAN", "place": "the interior of SiO₂", "sort": "in place of O", "height_over_the_boundary_A": 7.0, "neighbours": "2 Si at 2.31 to 2.33 Å", "replaces_atom": 150, "moved_off_that_site_A": 0.9, "moment_muB": {"r2SCAN": 1.0}, "counts_as_the_interface": false, "energy_eV": {"r2SCAN": 0.81}}, {"relaxed_in": "r2SCAN", "place": "the interior of SiO₂", "sort": "in place of Si", "height_over_the_boundary_A": 8.3, "neighbours": "4 O at 1.74 to 1.89 Å", "replaces_atom": 110, "largest_move_of_another_atom_A": 0.6, "moment_muB": {"r2SCAN": 1.0}, "counts_as_the_interface": false, "energy_eV": {"r2SCAN": 6.44}}, {"relaxed_in": "r2SCAN", "place": "the interior of SiO₂", "sort": "in place of Si", "height_over_the_boundary_A": 8.8, "neighbours": "4 O at 1.73 to 1.86 Å", "replaces_atom": 105, "moment_muB": {"r2SCAN": 1.0}, "counts_as_the_interface": false, "energy_eV": {"r2SCAN": 6.46}}, {"relaxed_in": "r2SCAN", "place": "the interior of SiO₂", "sort": "in place of O", "height_over_the_boundary_A": 9.3, "neighbours": "2 Si at 2.32 to 2.33 Å", "replaces_atom": 141, "moved_off_that_site_A": 1.0, "moment_muB": {"r2SCAN": 1.0}, "counts_as_the_interface": false, "energy_eV": {"r2SCAN": 0.81}}], "change_in_an_electrons_potential_energy": {"about": "In r²SCAN, with the dopant on that lowest site: the median over the other atoms in slices of 4 Å, against the deep atoms of Si.", "height_over_the_boundary_A": [-30, -27, -23, -18, -13, -9, -5, -2, 2, 6, 10, 14, 16], "eV": [0.01, 0.01, 0.01, -0.01, -0.04, -0.12, -0.28, -0.47, -0.5, -0.5, -0.51, -0.51, -0.51]}, "why_null": ["For r²SCAN's segregation energy from SiO₂, HSE06's segregation energy from SiO₂, r²SCAN's partition energy, HSE06's partition energy and the lower density's energy from SiO₂: such values for the interior of SiO₂ missed measurements by 2.5 eV or more, so the calculated energies in the oxide are given only in sites."], "structures": {"about": "Cartesian positions in Å, both relaxed in r²SCAN. The doped one has the lowest site at the interface, and began from PET-MAD's relaxed structure. Atoms count from 1.", "cell": [[6.668, 0.0, 0.0], [0.0, 9.4299, 0.0], [0.0, 0.0, 60.9829]], "boundary_z": 37.24, "held_atoms": [91, 92, 93, 94, 95, 96, 97, 98, 99, 100, 101, 102, 104, 106, 117, 118, 125, 126, 127, 128, 137, 143, 154, 155, 166], "clean": ["Si 4.571 6.279 36.645", "Si 4.229 8.581 36.469", "Si 6.435 0.035 36.541", "Si 2.240 3.144 36.678", "Si 2.342 5.548 36.614", "Si 6.650 2.376 36.576", "Si 3.304 2.419 34.663", "Si 5.580 3.126 34.613", "Si 3.209 0.052 34.579", "Si 1.186 6.282 34.656", "Si 5.652 5.469 34.716", "Si 0.985 8.660 34.629", "Si 2.216 3.166 32.716", "Si 4.475 6.299 32.797", "Si 4.385 8.659 32.703", "Si 2.254 5.518 32.715", "Si 6.608 0.000 32.681", "Si 0.001 2.353 32.690", "Si 5.564 5.518 30.839", "Si 5.549 3.158 30.787", "Si 1.079 8.649 30.774", "Si 1.122 6.297 30.797", "Si 3.300 0.005 30.772", "Si 3.328 2.365 30.798", "Si 4.448 6.295 28.897", "Si 4.425 8.651 28.858", "Si 6.644 0.012 28.855", "Si 2.217 3.151 28.871", "Si 2.225 5.507 28.873", "Si 6.659 2.371 28.864", "Si 3.327 2.365 26.945", "Si 5.549 3.153 26.941", "Si 3.319 0.007 26.935", "Si 1.109 6.295 26.949", "Si 5.553 5.510 26.962", "Si 1.097 8.653 26.938", "Si 2.216 3.151 25.020", "Si 4.441 6.294 25.031", "Si 4.435 8.651 25.015", "Si 2.218 5.509 25.023", "Si 6.657 0.008 25.014", "Si 6.661 2.366 25.018", "Si 5.551 5.508 23.102", "Si 5.550 3.151 23.094", "Si 1.103 8.651 23.092", "Si 1.106 6.293 23.097", "Si 3.326 0.007 23.091", "Si 3.328 2.364 23.095", "Si 4.440 6.293 21.175", "Si 4.439 8.650 21.168", "Si 6.661 0.006 21.167", "Si 2.217 3.149 21.170", "Si 2.217 5.507 21.172", "Si 6.662 2.364 21.169", "Si 3.329 2.363 19.245", "Si 5.552 3.149 19.244", "Si 3.329 0.005 19.243", "Si 1.107 6.292 19.246", "Si 5.552 5.506 19.248", "Si 1.106 8.649 19.244", "Si 2.219 3.148 17.320", "Si 4.442 6.291 17.322", "Si 4.441 8.648 17.319", "Si 2.219 5.505 17.321", "Si 6.664 0.004 17.319", "Si 6.664 2.362 17.320", "Si 5.553 5.504 15.397", "Si 5.554 3.147 15.395", "Si 1.108 8.648 15.395", "Si 1.108 6.290 15.396", "Si 3.331 0.003 15.394", "Si 3.331 2.361 15.396", "Si 4.443 6.289 13.471", "Si 4.443 8.647 13.470", "Si 6.666 0.003 13.470", "Si 2.220 3.146 13.470", "Si 2.220 5.503 13.471", "Si 6.666 2.360 13.471", "Si 3.333 2.359 11.547", "Si 5.555 3.145 11.547", "Si 3.332 0.002 11.546", "Si 1.109 6.289 11.547", "Si 5.555 5.502 11.547", "Si 1.110 8.646 11.547", "Si 2.221 3.145 9.626", "Si 4.443 6.288 9.626", "Si 4.446 8.644 9.626", "Si 2.223 5.501 9.627", "Si 6.666 0.002 9.626", "Si 0.001 2.357 9.626", "Si 5.557 5.501 7.713", "Si 5.557 3.143 7.713", "Si 1.111 8.644 7.713", "Si 1.111 6.287 7.713", "Si 3.334 0.000 7.713", "Si 3.334 2.357 7.713", "H 4.857 5.996 6.500", "H 6.257 2.648 6.500", "H 0.411 9.139 6.500", "H 1.811 5.792 6.500", "H 4.034 8.935 6.500", "H 2.634 2.852 6.500", "Si 4.274 1.048 41.180", "Si 6.272 7.637 53.025", "Si 4.802 2.743 46.006", "Si 1.332 0.347 51.787", "Si 0.425 6.705 47.900", "Si 3.953 4.402 43.784", "Si 2.494 8.519 49.244", "Si 0.577 8.476 45.537", "Si 4.828 5.593 39.703", "Si 6.190 1.071 43.746", "Si 1.871 2.492 42.396", "Si 2.249 1.293 47.078", "Si 6.578 4.804 42.022", "Si 1.967 6.720 43.481", "Si 3.644 4.397 51.388", "Si 1.376 5.058 53.202", "Si 4.918 6.892 50.216", "Si 0.308 3.654 47.938", "Si 3.022 7.815 40.930", "Si 0.970 3.230 50.886", "Si 4.476 2.793 38.754", "Si 1.809 8.033 38.304", "H 2.606 0.671 52.447", "H 4.770 3.609 51.876", "H 1.354 4.396 54.510", "H 5.333 7.725 54.144", "O 3.150 8.764 37.726", "O 1.012 1.420 43.235", "O 1.479 2.662 47.446", "O 5.158 1.238 42.516", "O 6.112 6.730 49.164", "O 3.151 2.434 37.880", "O 2.795 1.695 41.339", "O 1.851 7.340 48.343", "O 2.905 5.140 52.645", "O 1.627 7.459 44.861", "O 4.143 4.142 39.559", "O 6.168 5.502 40.614", "O 6.495 7.634 46.705", "O 0.851 3.527 41.676", "O 5.483 7.236 51.678", "O 4.911 1.679 39.835", "O 5.569 3.108 47.370", "O 1.568 8.754 50.550", "O 3.301 5.856 43.693", "O 0.481 8.817 37.865", "O 3.603 1.708 46.306", "O 6.211 9.009 44.397", "O 5.806 2.084 44.934", "O 5.246 4.325 42.812", "O 2.604 0.478 48.426", "O 0.521 4.199 52.108", "O 0.326 9.074 52.838", "O 2.570 3.403 50.676", "O 1.343 0.333 46.149", "O 1.835 8.144 39.901", "O 2.863 3.289 43.377", "O 5.754 3.048 37.795", "O 0.614 5.165 47.426", "O 4.194 8.904 40.903", "O 3.713 6.426 40.514", "O 0.188 3.654 49.548", "O 2.327 7.825 42.374", "O 0.743 6.530 53.349", "O 4.311 4.130 45.334", "O 1.723 6.467 37.855", "O 0.627 1.699 51.241", "O 3.970 8.090 49.709", "O 5.160 6.146 38.209", "O 4.092 5.506 50.300", "O 0.724 5.819 42.975"], "doped": ["Si 4.567 6.241 36.628", "Si 4.227 8.543 36.455", "Si 6.417 0.025 36.517", "Si 2.254 3.116 36.680", "Si 2.341 5.520 36.604", "Si 6.665 2.358 36.573", "Si 3.338 2.480 34.655", "Si 5.611 3.104 34.607", "As 3.204 0.036 34.524", "Si 1.199 6.246 34.649", "Si 5.662 5.449 34.708", "Si 0.910 8.591 34.617", "Si 2.231 3.152 32.697", "Si 4.491 6.259 32.792", "Si 4.453 8.601 32.631", "Si 2.270 5.499 32.706", "Si 6.637 -0.009 32.654", "Si 0.026 2.335 32.683", "Si 5.580 5.496 30.827", "Si 5.572 3.136 30.780", "Si 1.102 8.630 30.756", "Si 1.136 6.277 30.789", "Si 3.317 -0.007 30.753", "Si 3.352 2.349 30.789", "Si 4.463 6.277 28.890", "Si 4.453 8.630 28.849", "Si 6.664 -0.003 28.844", "Si 2.235 3.134 28.867", "Si 2.244 5.488 28.867", "Si 6.683 2.351 28.858", "Si 3.346 2.349 26.942", "Si 5.567 3.138 26.939", "Si 3.338 -0.009 26.932", "Si 1.125 6.278 26.946", "Si 5.569 5.494 26.957", "Si 1.117 8.635 26.932", "Si 2.232 3.136 25.020", "Si 4.455 6.279 25.029", "Si 4.453 8.636 25.013", "Si 2.233 5.493 25.021", "Si 6.673 -0.007 25.012", "Si 6.677 2.351 25.017", "Si 5.564 5.494 23.101", "Si 5.564 3.137 23.094", "Si 1.118 8.637 23.090", "Si 1.119 6.280 23.097", "Si 3.340 -0.007 23.091", "Si 3.342 2.350 23.095", "Si 4.452 6.281 21.175", "Si 4.451 8.638 21.168", "Si 6.673 -0.006 21.168", "Si 2.229 3.137 21.171", "Si 2.229 5.495 21.172", "Si 6.674 2.352 21.170", "Si 3.339 2.352 19.246", "Si 5.562 3.139 19.246", "Si 3.339 -0.005 19.245", "Si 1.116 6.282 19.248", "Si 5.561 5.496 19.249", "Si 1.116 8.639 19.244", "Si 2.227 3.139 17.322", "Si 4.449 6.282 17.324", "Si 4.449 8.640 17.320", "Si 2.226 5.497 17.322", "Si 6.672 -0.004 17.321", "Si 6.672 2.353 17.321", "Si 5.559 5.497 15.398", "Si 5.560 3.140 15.397", "Si 1.114 8.641 15.396", "Si 1.115 6.283 15.398", "Si 3.337 -0.003 15.396", "Si 3.337 2.354 15.397", "Si 4.448 6.284 13.473", "Si 4.447 8.641 13.472", "Si 6.670 -0.002 13.472", "Si 2.225 3.141 13.473", "Si 2.225 5.498 13.473", "Si 6.670 2.355 13.472", "Si 3.336 2.355 11.549", "Si 5.558 3.142 11.550", "Si 3.335 -0.001 11.549", "Si 1.112 6.285 11.550", "Si 5.558 5.499 11.550", "Si 1.113 8.642 11.549", "Si 2.222 3.143 9.629", "Si 4.445 6.287 9.629", "Si 4.447 8.642 9.628", "Si 2.224 5.499 9.628", "Si 6.667 0.000 9.629", "Si 0.002 2.356 9.628", "Si 5.557 5.501 7.715", "Si 5.557 3.143 7.715", "Si 1.111 8.644 7.715", "Si 1.111 6.287 7.715", "Si 3.334 0.000 7.715", "Si 3.334 2.357 7.715", "H 4.857 5.996 6.503", "H 6.257 2.648 6.503", "H 0.411 9.139 6.503", "H 1.811 5.792 6.503", "H 4.034 8.935 6.503", "H 2.634 2.852 6.503", "Si 4.267 1.036 41.183", "Si 6.272 7.637 53.025", "Si 4.799 2.749 45.998", "Si 1.332 0.347 51.787", "Si 0.431 6.702 47.901", "Si 3.941 4.397 43.765", "Si 2.496 8.520 49.244", "Si 0.582 8.471 45.529", "Si 4.826 5.588 39.691", "Si 6.183 1.068 43.747", "Si 1.859 2.485 42.382", "Si 2.249 1.290 47.073", "Si 6.567 4.793 42.010", "Si 1.954 6.708 43.461", "Si 3.644 4.397 51.388", "Si 1.376 5.058 53.202", "Si 4.919 6.892 50.215", "Si 0.306 3.653 47.936", "Si 3.009 7.806 40.905", "Si 0.969 3.230 50.885", "Si 4.494 2.775 38.755", "Si 1.774 8.010 38.265", "H 2.606 0.671 52.447", "H 4.770 3.609 51.876", "H 1.354 4.396 54.510", "H 5.333 7.725 54.144", "O 3.075 8.771 37.623", "O 1.001 1.414 43.224", "O 1.467 2.651 47.442", "O 5.143 1.230 42.524", "O 6.111 6.732 49.160", "O 3.171 2.413 37.881", "O 2.788 1.685 41.332", "O 1.855 7.337 48.345", "O 2.905 5.140 52.645", "O 1.627 7.460 44.838", "O 4.160 4.128 39.555", "O 6.163 5.511 40.611", "O 6.508 7.626 46.698", "O 0.839 3.517 41.656", "O 5.483 7.236 51.678", "O 4.915 1.661 39.841", "O 5.562 3.127 47.361", "O 1.569 8.756 50.548", "O 3.296 5.855 43.667", "O 0.418 8.753 37.841", "O 3.602 1.714 46.305", "O 6.206 9.007 44.400", "O 5.808 2.084 44.935", "O 5.231 4.308 42.790", "O 2.606 0.475 48.421", "O 0.521 4.199 52.108", "O 0.326 9.074 52.838", "O 2.569 3.405 50.674", "O 1.353 0.324 46.140", "O 1.849 8.165 39.855", "O 2.846 3.288 43.364", "O 5.776 3.023 37.803", "O 0.625 5.162 47.431", "O 4.187 8.889 40.914", "O 3.698 6.417 40.489", "O 0.185 3.647 49.547", "O 2.282 7.800 42.333", "O 0.743 6.530 53.349", "O 4.304 4.128 45.315", "O 1.727 6.435 37.855", "O 0.627 1.699 51.242", "O 3.971 8.091 49.711", "O 5.156 6.140 38.197", "O 4.095 5.505 50.300", "O 0.711 5.792 42.983"]}, "notes_on_the_results": {"warnings": ["In r²SCAN a site in the third atomic layer of Si is only 0.09 eV over the interface's lowest and gives a shift of −0.41 eV, so the shift hangs on which is taken.", "The doped cell has a partly filled band. So its step includes the band bending in Si by any carriers that balance the dopant's charge, and isn't a change in the band offset."]}, "run_times": ["r²SCAN relaxation in our DFT code, 51 runs (173 to 346 atoms): 79 to 1,614 s each on 16 vCPUs (AMD EPYC).", "search of the dopant's sites with the learned potential PET-MAD (173 atoms): 844 s on 16 vCPUs (AMD EPYC).", "r²SCAN single point in our DFT code, 27 runs (2 to 346 atoms): 4 to 422 s each on 16 vCPUs (AMD EPYC).", "r²SCAN single point in our DFT code, 8 runs (173 to 346 atoms): 247 to 472 s each on 32 vCPUs (AMD EPYC).", "HSE06 single point in our DFT code, 5 runs (173 atoms): 127 to 188 s each on 32 vCPUs (AMD EPYC).", "HSE06 single point in our DFT code, 4 runs (173 atoms): 184 to 732 s each on 60 vCPUs (AMD EPYC, Intel Xeon).", "HSE06 single point in our DFT code (173 atoms): 112 s on 16 vCPUs (AMD EPYC).", "r²SCAN relaxation in our DFT code, 2 runs (346 atoms): 495 to 921 s each on 32 vCPUs (AMD EPYC).", "r²SCAN band edges of a bulk crystal in our DFT code, 2 runs (2 atoms): 4 to 5 s each on 16 vCPUs (AMD EPYC).", "HSE06 band edges of a bulk crystal in our DFT code (2 atoms): 6 s on 16 vCPUs (AMD EPYC)."]}